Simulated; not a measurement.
{"formula": "BaLaAgO3", "space_group": "P2_1/m", "property": "effective masses", "method": {"name": "r²SCAN without spin–orbit coupling or phonons, as the bare bands' conductivity masses, averaged over each edge's carriers at 300 K", "program": "The DFT code and BoltzTraP2 26.3.1", "known_error": "In our tests against HSE06 with spin–orbit coupling, r²SCAN's mean masses were 8% off for the electrons of 12 semiconductors and 13% off for the holes of nine, which were mostly too light."}, "notes": ["A carrier's mass is the harmonic mean over directions.", "The distance to the next band is the least at one k-point, among the states within 0.1 eV of the edge.", "Coordinates of k are in the reciprocal axes of the conventional cell.", "The remaining notes are on the crystal's structure and ground state.", "r²SCAN puts Cu's and Ag's filled d levels too high, so such a compound's gap is typically 0.8 to 1.5 eV too narrow, and can close."], "caution": "Some of these results are doubtful; see the notes after them.", "values": {"electron_mass_mₑ": 1.2, "electron_masses_by_direction_mₑ": {"at 6° from [10−1]": 0.91, "along b": 1.1, "at 23° from [101]": 1.9}, "electron_density_of_states_mass_mₑ": 1.1, "effective_density_of_conduction_states_at_300_K_per_cm3": 3e+19, "conduction_bottom_at": "Γ", "distance_to_the_next_conduction_band_eV": 0.25, "hole_mass_mₑ": 2.9, "hole_masses_by_direction_mₑ": {"along b": 2.4, "at 6° from a": 3.0, "at 6° from the normal to the ab plane": 3.7}, "hole_density_of_states_mass_mₑ": 8.1, "effective_density_of_valence_states_at_300_K_per_cm3": 5.8e+20, "valence_top_at": "near k = (0, 0.45, 0.5)", "distance_to_the_next_valence_band_eV": 0.0}, "structure": {"cell": {"a": 7, "b": 3.85, "c": 9.408, "beta": 104.71}, "sites": [["Ag", "2e", 0.2066, 0.25, 0.0036], ["Ba", "2e", 0.4658, 0.25, 0.6853], ["La", "2e", 0.0314, 0.25, 0.3339], ["O", "2e", 0.151, 0.25, 0.7802], ["O", "2e", 0.299, 0.25, 0.2274], ["O", "2e", 0.799, 0.25, 0.5005]], "relaxed_in": "r²SCAN", "starting_structure": "a calculated one from the Alexandria database"}, "ground_state": {"method": "r²SCAN", "program": "dft", "energy_above_hull_meV_per_atom": 47, "magnetic_order": "none"}, "notes_on_the_results": {"notes": ["HSE06 puts the valence top near k = (0.33, 0.4, −0.5), so the holes' masses may differ from these."]}, "run_times": {"this_property": ["r²SCAN single point with band energies, 3 runs (12 atoms, 36 k-points): from 9 s (bands at 1 k-point) to 22 s (bands at 64 k-points) on 4 vCPUs (AMD EPYC), summing to 49 s.", "r²SCAN single point with band energies, 4 runs (12 atoms, 36 k-points): from 14 s (bands at 290 k-points) to 19 s (bands at 320 k-points) on 16 vCPUs (AMD EPYC), summing to 66 s.", "BoltzTraP2, band interpolation and Boltzmann transport (12 atoms, 8 bands, 617 irreducible k-points): 33 s on 4 vCPUs (AMD EPYC).", "Together these used 23 vCPU-minutes."]}}